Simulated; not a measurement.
{"formula": "Nb6Co16Si7", "space_group": "Fm-3m", "property": "surface energy and work function", "of": {"face": "(1 0 0)", "terminations": ["4 Si, with Nb at 0.50 Å beneath it as cut", "Nb, with 4 Co at 0.38 Å beneath it as cut"]}, "method": {"name": "r²SCAN on a slab", "program": "dft", "known_error": "In our r²SCAN tests on four faces of Fe and Ni, work functions were 0.25 to 1.0 eV too low, and Fe's mean surface energy matched measurement; other magnets' are untested."}, "notes": ["The slab was started in the crystal's magnetic order, and no other was tried at the face.", "The surface stress is rough: in our test on one face of a metal, it went from 0.8 to 1.9 N/m with the mesh and the thickness.", "The moments are sizes, for each element's outermost atoms, however deep those lie. Each is within a sphere whose radius is about 0.4 of its atom's shortest bond, so a change in that bond at the face changes the value by that alone.", "The slab's two sides differ, so its energy and stress are their means, and any pair of numbers is in the order of the terminations.", "The slab is bare and stoichiometric. A learned potential (PET-OMat) chose its cut and starting positions, from which r²SCAN relaxed it, with its middle held. A reconstruction may have been missed, and no other thickness was tried.", "The remaining notes are on the crystal's structure and ground state.", "r²SCAN can give a metal moments that are too large, or that the real one lacks, and can choose the wrong order."], "values": {"mean_surface_energy_J_per_m2": 3.02, "work_function_eV": [4.55, 4.38], "mean_tensile_surface_stress_averaged_over_directions_N_per_m": 1.9, "outer_atoms_move_out_from_slab_middle_A": [{"Si": -0.22}, {"Nb": -0.44}], "moment_within_spheres_of_topmost_atoms_μB": [{"Co": 1.18}, {"Co": 1.4}], "their_moment_within_spheres_in_the_crystal_μB": [{"Co": 1.23}, {"Co": 1.23}]}, "structure": {"cell": {"a": 11.165}, "sites": [["Nb", "24e", 0.2952, 0, 0], ["Co", "32f", 0.1185, 0.1185, 0.1185], ["Co", "32f", 0.3289, 0.3289, 0.3289], ["Si", "4a", 0, 0, 0], ["Si", "24d", 0, 0.25, 0.25]], "relaxed_in": "r²SCAN", "starting_structure": "a calculated one from the Materials Project", "slab": {"atoms": 58, "thickness_A": 11.2, "surface_cell": {"a": 7.89, "b": 7.89, "gamma": 90.0}}}, "ground_state": {"method": "r²SCAN", "program": "dft", "energy_above_hull_meV_per_atom": 0, "magnetic_order": "antiferromagnetic"}, "notes_on_the_results": {"notes": ["The cut breaks 25.7 Co–Co (2.49 Å), 25.7 Co–Si (2.28 to 2.46 Å), 12.8 Nb–Co (2.72 Å) and 12.8 Nb–Si (2.84 Å) bonds per nm², for the two new faces together.", "Another cut of this face gives 2.77 J/m², as the mean of its two sides.", "Another cut of this face gives 2.97 J/m²."]}, "run_times": {"this_property": ["The learned potential PET-OMat, first guess at the structure, which DFT may not use (29 atoms): 9 s on 4 vCPUs (AMD EPYC).", "The learned potential PET-OMat, screening and relaxations of candidate slabs, 3 runs (at most 96 atoms): from 43 s (1 face) to 1.8 min (3 faces) on 16 vCPUs, summing to 4.0 min.", "r²SCAN relaxation in a fixed cell, 6 runs (spin-polarised, cell with vacuum): from 3.2 min (58 atoms, 25 k-points, 6 steps) to 19 min (87 atoms, 20 k-points, 8 steps) on 16 vCPUs (AMD EPYC), summing to 39 min.", "r²SCAN single point, 9 runs (spin-polarised): from 2.1 min (58 atoms, 49 k-points, cell with vacuum) to 6.3 min (87 atoms, 35 k-points, cell with vacuum) on 16 vCPUs (AMD EPYC), summing to 35 min.", "Together these used 21 vCPU-hours.", "These runs were for 6 cuts of its faces together."]}}